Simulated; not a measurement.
{"formula": "Tl2PdPt3S6", "space_group": "P-3m1", "property": "relaxed structure and formation energy", "method": {"name": "r²SCAN", "program": "our DFT code", "known_error": "On compounds other than oxides and halides in our tests, it missed measured formation enthalpies by 0.06 eV per atom and volumes by 1.6% on average. Its competing phases and elements may have used any of our builds. Put on one zero, their energies agreed within 0.13 meV per atom in nine of ten, but about one magnetic run in fifty ended in another state."}, "notes": ["A learned potential took the relaxation's first steps, and DFT finished it. No distortion of lower symmetry was looked for, except any that an order of spins or orbitals brings, so the crystal may be unstable against one.", "The values with spin–orbit coupling rest on a further run, with no atom moved. All the others leave it out. In our tests on six compounds, our DFT code and VASP differed by 0.01 eV per atom on average in the coupling's effect on the formation energy.", "The hull is built from a list of measured and predicted phases of these elements, in the same method. Most of those were relaxed by a learned potential and then loosely by DFT, which in a few left the potential's cell as it was.", "In our tests the cohesive energies of 22 transition metals missed by 0.4 eV per atom on average, and a compound carries its elements' errors in proportion.", "Without spin–orbit coupling, which lowers free atoms of Tl, Pb, Bi and Po, the cohesive energy is too high.", "Our list of phases has no other structure of this formula, so none was compared."], "caution": "Some of these results are doubtful; see the notes after them.", "values": {"formation_energy_eV_per_atom": -0.506, "energy_above_hull_meV_per_atom": 25, "cohesive_energy_eV_per_atom": 4.09, "band_gap_eV": 0.5, "gap_is_direct": false, "least_direct_gap_eV": 0.51, "density_g_per_cm3": 8.2, "volume_Å3_per_atom": 21.82, "magnetic_order": "none", "formation_energy_with_spin_orbit_eV_per_atom": -0.477, "band_gap_with_spin_orbit_eV": 0.42, "least_direct_gap_with_spin_orbit_eV": 0.44, "dimensions_of_bonding": 3, "is_polar": false, "nearest_neighbours_Å": {"Pt–S": 2.35, "Pd–S": 2.42, "Tl–Pt": 3.05}, "neighbours": {"Tl": "3 Pt at 3.05 Å and 3 S at 3.21 Å [6 more S at 3.73 Å]", "Pd": "6 S at 2.42 Å [PdS₆ octahedron, angles 82 to 98°]", "Pt": "4 S at 2.35 Å and 2 Tl at 3.05 Å [PtS₄ square, angles 84 to 96°]", "S": "2 Pt at 2.35 Å, 1 Pd at 2.42 Å and 1 Tl at 3.21 Å"}, "shortest_distances_of_other_pairs_Å": {"Pd–Pt": 3.57, "Pt–Pt": 3.57}, "lowest_mixture_of_other_formulas": [{"formula": "TlPt2S3", "space_group": "P-3m1", "share_of_atoms": 0.667, "formation_energy_eV_per_atom": -0.549, "structure_is_from": "the Materials Project"}, {"formula": "Tl2Pd3PtS6", "space_group": "P-3m1", "share_of_atoms": 0.333, "formation_energy_eV_per_atom": -0.495, "structure_is_from": "OQMD"}], "energy_above_that_mixture_meV_per_atom": 25}, "structure": {"cell": {"a": 7.149, "c": 5.915}, "sites": [["Tl", "2d", "1/3", "2/3", 0.3795], ["Pd", "1a", 0, 0, 0], ["Pt", "3e", 0.5, 0, 0], ["S", "6i", 0.1706, 0.8294, 0.802]], "relaxed_in": "r²SCAN", "before_relaxation": {"source": "a calculated one from the Open Quantum Materials Database", "space_group": "P-3m1", "cell": {"a": 7.223, "c": 6.025}, "sites": [["Tl", "2d", "1/3", "2/3", 0.3783], ["Pd", "1a", 0, 0, 0], ["Pt", "3e", 0.5, 0, 0], ["S", "6i", 0.1713, 0.8287, 0.8073]]}}, "notes_on_the_results": {"notes": ["With a gap as narrow as this crystal's, r²SCAN can put the wrong valley lowest, as it does in Ge.", "Through its 3 S, Tl shares edges with 3 Pt, and corners with 3 Pd. Through its 6 S, Pd shares edges with 6 Pt, and corners with 6 Tl. Through its 4 S, Pt shares edges with 2 Tl and 2 Pd, and corners with 4 Pt (Pt–S–Pt 99°).", "The formation energy is relative to hcp Tl, fcc Pd (ferromagnetic in r²SCAN, unlike the real metal; the moments lower that metal by about 10 meV per Pd atom), fcc Pt and orthorhombic S₈.", "No moments survive from a start with parallel spins.", "The band gap is indirect, from M to a point near k = (0, 0.41, 0.07). At their nearest, the two edges' k-points lie 0.12 Å⁻¹ apart. The least direct gap lies at a point near k = (0, 0.42, 0.06). Here k is in the reciprocal axes of the conventional cell.", "Spin–orbit coupling changes the gap by at most a third, and on average narrows the direct gaps by under a third of the least one, so the bands are taken not to be inverted by it.", "Without spin–orbit coupling, a narrow gap in r²SCAN of a compound of Sb, Te, Hg or Tl can be too wide as well as too narrow."]}, "run_times": {"relaxation_and_ground_state": ["The learned potential PET-MAD, first guess at the structure, which DFT may not use (12 atoms): 10 s on 4 vCPUs (Intel Xeon).", "Our DFT code, r²SCAN single point, 3 runs (12 atoms): from 10 s (60 k-points) to 35 s (288 k-points) on 4 vCPUs (Intel Xeon), summing to 63 s.", "Our DFT code, r²SCAN relaxation (12 atoms, 80 k-points, 7 steps): 24 s on 4 vCPUs (Intel Xeon).", "Our DFT code, r²SCAN relaxation (12 atoms, 189 k-points, 2 steps): 12 s on 16 vCPUs (Intel Xeon).", "Our DFT code, r²SCAN single point with band energies (12 atoms, 150 k-points, bands at 95 k-points): 14 s on 16 vCPUs (Intel Xeon).", "Our DFT code, r²SCAN single point with band energies, 4 runs (12 atoms, 150 k-points): from 20 s (bands at 15 k-points) to 31 s (bands at 30 k-points) on 4 vCPUs (Intel Xeon), summing to 98 s.", "Our DFT code, r²SCAN+SOC single point with band energies, 2 runs (12 atoms, 60 k-points): 15 s (bands at 12 k-points) and 35 s (with a search for the band edges over many further k-points) on 16 vCPUs (Intel Xeon).", "Together these used 33 vCPU-minutes."]}}